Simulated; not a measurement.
{"formula": "CaCO3", "space_group": "P321", "property": "Pockels effect", "method": {"name": "r²SCAN perturbation theory for χ⁽²⁾, the Raman tensors, the Born charges and the vibrations at Γ, in a clamped cell at 0 K and at low optical frequency", "program": "The DFT code, with our own scripts for combining those by Veithen, Gonze and Ghosez's formula", "known_error": "In our tests on ten bulk crystals with gaps over 1.5 eV in r²SCAN, a main entry was typically 16% from the measured one and 0.6 to 1.3 times it, but three or four times off against films of AlN and GaN, and other entries were rougher."}, "notes": ["r is in Voigt's notation, with x along a and z along c. Symmetry gives the entries that aren't listed, and all change sign in the inverted crystal.", "Each largest value is over all polarisations of the light and directions of the field. The field's sense, which isn't given, is the one that makes r positive, and its parts' signs follow that.", "A field E changes the refractive index n by −n³rE/2.", "A direction in square brackets is a lattice vector's.", "The remaining notes are on the crystal's structure and ground state.", "The gap in r²SCAN is typically 20 to 30% too narrow, by our tests."], "values": {"largest_r_pm_per_V": 1.47, "largest_n3r_pm_per_V": 6.4, "largest_n3r_over_the_permittivity_along_the_field_pm_per_V": 0.72, "of_the_largest_r": {"light_polarised": "at θ = 60° from z and φ = −30° from x", "field": "along [110]", "electrons_part_pm_per_V": 0.36, "ions_part_pm_per_V": 1.1, "clamped_permittivity_along_the_field": 8.88, "vibrations_that_give_most": [{"frequency_cm-1": 203, "part_pm_per_V": 0.57, "kinetic_energy": "65% on Ca and 34% on O"}, {"frequency_cm-1": 73, "part_pm_per_V": 0.55, "kinetic_energy": "73% on O and 18% on Ca"}, {"frequency_cm-1": 158, "part_pm_per_V": 0.53, "kinetic_energy": "76% on O and 15% on Ca"}]}, "r_pm_per_V": {"r11": -1.0, "r41": 0.83}, "electrons_parts_pm_per_V": {"r11": -0.48, "r41": 0.0}, "ions_parts_pm_per_V": {"r11": -0.51, "r41": 0.83}, "refractive_indices_for_light_polarised": {"across c": 1.672, "along c": 1.504}}, "measured": ["Measured on CaCO3 (calcite, R-3c): refractive index 1.6585 (single crystal, at 589.3 nm, in the basal plane, 298 K, relative to air).", "Measured on CaCO3 (calcite, R-3c): refractive index 1.4864 (single crystal, along c, extraordinary ray).", "Measured on CaCO3 (hexagonal): refractive index 1.6584 (single crystal, at 589 nm, in the basal plane, 298 K).", "Measured on CaCO3 (calcite, R-3c): refractive index 1.4864 (single crystal, at 589 nm, along c, 293 K).", "Measured on CaCO3 (hexagonal): refractive index 1.4864 (single crystal, at 589 nm, along c, 298 K)."], "structure": {"cell": {"a": 4.978, "c": 8.618}, "sites": [["Ca", "1a", 0, 0, 0], ["Ca", "2d", "1/3", "2/3", 0.3347], ["C", "1b", 0, 0, 0.5], ["C", "2d", "1/3", "2/3", 0.8296], ["O", "3f", 0.7417, 0, 0.5], ["O", "6g", 0.077, 0.4063, 0.8297]], "relaxed_in": "r²SCAN", "starting_structure": "a calculated one from the Materials Project"}, "ground_state": {"method": "r²SCAN", "program": "dft", "energy_above_hull_meV_per_atom": 8, "magnetic_order": "none"}, "notes_on_the_results": {"notes": ["The electrons' response keeps r²SCAN's own gap, which is about 5.7 eV on its k-mesh, though a mesh can miss the band edges. The cell is clamped, as above its acoustic resonances, so the part that a piezoelectric strain adds is left out.", "An assumed error of 0.06 eV/Å² in the force constants could change the largest r by about 0.15 pm/V.", "The product n³r is largest for about the same light and field as r.", "The ratio of n³r to the clamped permittivity along the field is largest for about the same light and field as r.", "The remaining notes are on the crystal's structure and ground state.", "The crystal's relaxation began in space group C2 with 15 atoms in the primitive cell, and ended within 0.03 Å of the higher symmetry of space group P321.", "The crystal lies 8 meV per atom above another structure of this formula, a measured one (COD 9000965) in space group R-3c."]}, "run_times": {"this_property": ["r²SCAN DFPT Raman tensors and χ⁽²⁾ with their ground state (15 atoms, 32 k-points, further k-points of its own for the field's response): 35 s on 16 vCPUs (AMD EPYC).", "r²SCAN DFPT Γ-point phonons, permittivity and Born charges with their ground state (15 atoms, 48 k-points, further k-points of its own for the field's response): 29 s on 16 vCPUs (AMD EPYC).", "Together these used 17 vCPU-minutes."]}}